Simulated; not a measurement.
{"formula": "LiH2As3O9", "space_group": "P2_1/c", "property": "spin–orbit splittings at the band edges", "method": {"name": "r²SCAN with spin–orbit coupling", "program": "dft", "known_error": "In our tests on 11 semiconductors with no atom heavier than tellurium, r²SCAN's split-off energies were typically 5% under the measured ones (in Carrier and Wei, arXiv:cond-mat/0403409), while its gaps are usually too narrow, and its spin splittings have had only one test against measurement (Sakano et al., arXiv:1205.3005)."}, "notes": ["The bands, and so the gap, were made self-consistent with spin–orbit coupling, with no atom moved.", "The crystal has an inversion, which with time reversal keeps every level twofold, so no band's spins are split.", "Coordinates of k are in the reciprocal axes of the conventional cell.", "The remaining notes are on the crystal's structure and ground state.", "The gap in r²SCAN is typically 20 to 30% too narrow, by our tests."], "structure": {"cell": {"a": 9.69, "b": 8.612, "c": 10.15, "beta": 119.66}, "sites": [["Li", "4e", 0.122, 0.1058, 0.0045], ["H", "4e", 0.164, 0.2369, 0.786], ["H", "4e", 0.2432, 0.5794, 0.0368], ["As", "4e", 0.0963, 0.7408, 0.3611], ["As", "4e", 0.42, 0.6216, 0.4072], ["As", "4e", 0.4302, 0.1808, 0.7522], ["O", "4e", 0.0704, 0.6164, 0.4687], ["O", "4e", 0.0743, 0.2194, 0.8064], ["O", "4e", 0.1525, 0.5758, 0.9337], ["O", "4e", 0.2137, 0.6733, 0.2901], ["O", "4e", 0.2631, 0.2241, 0.1907], ["O", "4e", 0.375, 0.0602, 0.9708], ["O", "4e", 0.4065, 0.5194, 0.239], ["O", "4e", 0.4234, 0.7279, 0.5674], ["O", "4e", 0.4816, 0.7007, 0.8568]], "relaxed_in": "r²SCAN", "starting_structure": "a measured one from the Crystallography Open Database"}, "values": {"r²SCAN_gap_without_the_coupling_eV": 3.94, "r²SCAN_gap_with_the_coupling_eV": 3.94, "valence_top_at": "zone-boundary point k = (0.5, 0, 0)", "conduction_bottom_at": "Γ", "valence_spin_splitting_meV": 0, "valence_spin_splitting_coefficient_α_eV_Å": 0, "conduction_spin_splitting_meV": 0, "conduction_spin_splitting_coefficient_α_eV_Å": 0}, "ground_state": {"method": "r²SCAN", "program": "dft", "energy_above_hull_meV_per_atom": 3, "magnetic_order": "none"}, "notes_on_the_results": {"notes": ["Without the coupling, neither edge is a threefold level that lies clear of the other bands, so no split-off energy is given."]}, "run_times": {"this_property": ["r²SCAN+SOC single point with band energies (60 atoms, 16 k-points, with a search for the band edges over many further k-points): 53 s on 16 vCPUs (AMD EPYC)."]}}